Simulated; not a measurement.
{"formula": "Ca3CeTi4O12", "space_group": "Pm", "property": "orbital make-up of the electronic states", "method": {"name": "r²SCAN+U (U = 1 eV on Ce and 1.4 eV on Ti), with Löwdin's projections of the states", "program": "dft", "known_error": "We haven't tested it with a U on an f shell, and without a U another choice of orbitals often changes a share by 10 to 60% of itself, and typically moves a centre by 0.1 eV, or by 0.3 for an early metal's d and 0.7 for a metal's p."}, "notes": ["The DFT code projects the states on free atoms' orbitals, made orthogonal by Löwdin's method, and our own script averages over energy, so counts and shares are approximate.", "A shell's centre is the mean energy of the middle 80% of its filled states, over all its element's atoms, and its marks are the means around their 10% and 90% points. Its count includes its share of the bonds, so a formally empty shell has one too.", "What a shell has below the lowest energy that is counted, as in the 2s bands of N, O and F, is left out, so its count can be short.", "Energies are from the Fermi level, and states are counted down to −12 eV. A shell may have gaps between its marks, so its centre is a mean and needn't be a level. Weight in a distant band can pull a mark far out, and the centre too.", "The U lowers the filled states of the shell that it acts on and raises the empty ones, so these figures depend on its size.", "Densities of states are of both spins, and are converged to about 5%, except beside narrow peaks and in dips. Those at the Fermi level are averaged over about 0.1 eV, so beside a steep edge they take in its tail.", "The rest of the states lies in shells that aren't named, such as most elements' outer s, or in no orbital, as between the atoms. Most metals' empty p shells aren't projected on, so their neighbours' counts and shares take in part of that weight.", "The empty d shell of Ca is projected on for the shares, and not for the counts.", "The d shells of Ca and Ce are wide enough to take in part of the neighbours' states, so their weight in the filled states and at the Fermi level can be too high.", "These states are calculated without spin–orbit coupling, which would split Ce 4f.", "The remaining notes are on the crystal's structure and ground state.", "r²SCAN+U can choose the wrong magnetic order, or give one to a crystal that really has none."], "caution": "The crystal's structure or ground state is in some doubt; see the notes after the results.", "structure": {"cell": {"a": 5.416, "b": 7.705, "c": 5.488, "beta": 90.13}, "sites": [["Ca", "1a", 0, 0, 0], ["Ca", "1a", 0.4843, 0, 0.5053], ["Ca", "1b", 0.5013, 0.5, 0.5873], ["Ce", "1b", 0.9855, 0.5, 0.0837], ["Ti", "2c", 0.4916, 0.2453, 0.0447], ["Ti", "2c", 0.9931, 0.2461, 0.5446], ["O", "1a", 0.57, 0, 0.0709], ["O", "1a", 0.914, 0, 0.5604], ["O", "1b", 0.0701, 0.5, 0.5354], ["O", "1b", 0.4225, 0.5, 0.0225], ["O", "2c", 0.1979, 0.2127, 0.2516], ["O", "2c", 0.2822, 0.2081, 0.7563], ["O", "2c", 0.7023, 0.2944, 0.3332], ["O", "2c", 0.7825, 0.2858, 0.8346]], "relaxed_in": "r²SCAN+U (U = 1 eV on Ce and 1.4 eV on Ti)", "starting_structure": "a guess, made by putting other elements into another crystal's structure, and relaxing or resizing it with learned potentials"}, "values": {"filled_shells": {"Ce 5d": {"electrons_per_atom": 1.2, "centre_eV": -6.01, "lower_mark_eV": -7.3, "upper_mark_eV": -4.2}, "Ce 4f": {"electrons_per_atom": 1.2, "centre_eV": -1.34, "lower_mark_eV": -4.9, "upper_mark_eV": -0.9}, "Ti 3d": {"electrons_per_atom": 2.0, "centre_eV": -5.94, "lower_mark_eV": -7.2, "upper_mark_eV": -1.7}, "O 2p": {"electrons_per_atom": 5.0, "centre_eV": -5.38, "lower_mark_eV": -7.1, "upper_mark_eV": -3.8}}, "states_at_the_fermi_level_per_eV_per_atom": 0.15, "mean_states_per_eV_per_atom_in_ranges_from_the_fermi_level": {"−1.5 to 0 eV": 0.067, "−0.3 to 0 eV": 0.13, "0 to 0.3 eV": 0.24, "0 to 1.5 eV": 0.72}, "shares_at_the_fermi_level_percent": {"Ti 3d": 88, "O 2p": 8, "Ca 3d": 1, "Ce 4f": 1, "Ce 5d": 1, "the rest": 1}, "states_at_the_fermi_level_per_eV_per_atom_of_its_element": {"Ca 3d": 0.013, "Ce 5d": 0.025, "Ce 4f": 0.032, "Ti 3d": 0.68, "O 2p": 0.02}}, "ground_state": {"method": "r²SCAN+U", "program": "dft", "energy_above_hull_meV_per_atom": 0, "magnetic_order": "ferrimagnetic"}, "notes_on_the_results": {"notes": ["Within 1.5 eV of the Fermi level the density of states, per eV and atom and averaged over about 0.1 eV, is highest (1.39) at +1.05 eV. Unaveraged, it is under 0.002, as in a gap or a very light band, from about −3.48 to −1.03 eV.", "The remaining notes are on the crystal's structure and ground state.", "The electrons with a U may settle in several states, and this is the lowest that a search found in this cell.", "The ground state's Fermi level lies about 1.0 eV above a gap of about 2.5 eV, with 2 electrons between them for every 20 atoms.", "The crystal comes out as a metal with its U, which suits insulators: a U favours moments, and an order of charges or orbitals that would open a gap can be missed."]}, "run_times": {"this_property": ["r²SCAN+U single point with density of states, 2 runs (20 atoms, 245 k-points, 1,296-point k-mesh for the density of states, spin-polarised): 7.3 to 13 min each on 16 vCPUs (Intel Xeon).", "Of these, the runs added for the analysis of the shells (methods run: r²SCAN+U) used 1.9 vCPU-hours.", "Of these, the runs added for the analysis of the Fermi level (methods run: r²SCAN+U) used 3.6 vCPU-hours.", "A calculation may also rest on runs that weren't added for it."]}}